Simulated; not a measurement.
{"series": "A free film of a compound in the phase polar orthorhombic (Pca2₁) with (101) faces, 8 layers of cations thick, at its crystal's own lattice, with 1 × (HCl taken up) on each face of the cell", "what_changes": "the compound", "about": "These values are gathered from the members' own records, and the series may have further members that aren't given here. A pair of members is compared in the methods that have both. The methods disagree on it if two put it in opposite orders, each by more than any stated margin, and it's otherwise too close to tell if one is within that margin. Signs are counted likewise. A percentage is null where the mean size is within the margin. Agreement between methods doesn't show that they're right.", "quantities": [{"quantity": "the film's energy over the compound's usual crystal, against free HCl at 0 K, in meV per cation", "methods_and_checks": ["Single points, in VASP unless another code is named, on r²SCAN+rVV10 structures that the learned potential PET-MAD searched, at 0 K with static nuclei. One-shot HSE06 is HSE06's energy and levels on r²SCAN+rVV10's orbitals, without self-consistency. It hasn't been checked against measurements. A search with twice the effort, from another seed, found a lower form, by over 0.02 J/m², in 3 of 34 films with an ending or moved ions that keep their phase. The largest gain was 0.09 J/m², or 8% of their mean surface energy. The records give the forms so found, but a film with no such start may have missed as much."], "members": [{"member": "HfO2", "note": "A film that we count as having left this phase is 0.17 J/m² lower in r²SCAN+rVV10. Its faces have over 11 μC/cm² of uncancelled charge. Any faces with which it leaves its phase are passed over, so its faces needn't be those that it has at other thicknesses. The bare film that its change counts from is only metastable, 0.27 J/m² over one that has left the phase, in r²SCAN+rVV10.", "r²SCAN+rVV10": 349.9, "r²SCAN": 308.5, "PBEsol": 291.3, "LDA": 311.8, "one-shot HSE06": 282.1}, {"member": "ZrO2", "note": "A film that we count as having left this phase is 0.25 J/m² lower in r²SCAN+rVV10. Its faces have over 11 μC/cm² of uncancelled charge. Any faces with which it leaves its phase are passed over, so its faces needn't be those that it has at other thicknesses. The bare film that its change counts from is only metastable, 0.24 J/m² over one that has left the phase, in r²SCAN+rVV10.", "r²SCAN+rVV10": 331.5, "r²SCAN": 293.3, "PBEsol": 278.2, "LDA": 297.2, "one-shot HSE06": 275.0}, {"member": "Hf0.5Zr0.5O2", "note": "A film that we count as having left this phase is 0.13 J/m² lower in r²SCAN+rVV10. Its faces have over 11 μC/cm² of uncancelled charge. Any faces with which it leaves its phase are passed over, so its faces needn't be those that it has at other thicknesses. The bare film that its change counts from is only metastable, 0.21 J/m² over one that has left the phase, in r²SCAN+rVV10.", "r²SCAN+rVV10": 317.7, "r²SCAN": 278.5, "PBEsol": 265.0, "LDA": 283.1, "one-shot HSE06": 256.8}], "agreement": {"margin": 3.0, "all methods": {"on_each_member's_sign": {"agree": 3, "disagree": 0}, "on_each_pair's_order": {"agree": 3, "disagree": 0}}, "r²SCAN against r²SCAN+rVV10": {"on_each_member's_sign": {"agree": 3, "disagree": 0}, "on_each_pair's_order": {"agree": 3, "disagree": 0}, "mean_difference": -39.6, "mean_absolute_difference_as_percent_of_the_mean_size": 11.9, "mean_absolute_difference_in_changes_between_members_as_percent_of_their_mean_size": 9.9}, "PBEsol against r²SCAN+rVV10": {"on_each_member's_sign": {"agree": 3, "disagree": 0}, "on_each_pair's_order": {"agree": 3, "disagree": 0}, "mean_difference": -54.9, "mean_absolute_difference_as_percent_of_the_mean_size": 16.5, "mean_absolute_difference_in_changes_between_members_as_percent_of_their_mean_size": 18.3}, "LDA against r²SCAN+rVV10": {"on_each_member's_sign": {"agree": 3, "disagree": 0}, "on_each_pair's_order": {"agree": 3, "disagree": 0}, "mean_difference": -35.7, "mean_absolute_difference_as_percent_of_the_mean_size": 10.7, "mean_absolute_difference_in_changes_between_members_as_percent_of_their_mean_size": 11.8}, "one-shot HSE06 against r²SCAN+rVV10": {"on_each_member's_sign": {"agree": 3, "disagree": 0}, "on_each_pair's_order": {"agree": 3, "disagree": 0}, "mean_difference": -61.7, "mean_absolute_difference_as_percent_of_the_mean_size": 18.5, "mean_absolute_difference_in_changes_between_members_as_percent_of_their_mean_size": 35.1}}}, {"quantity": "the film's gap, in eV", "methods_and_checks": ["Single points, in VASP unless another code is named, on r²SCAN+rVV10 structures that the learned potential PET-MAD searched, at 0 K with static nuclei. One-shot HSE06 is HSE06's energy and levels on r²SCAN+rVV10's orbitals, without self-consistency. The crystals' ionisation energies in HSE06, one-shot or self-consistent, against 9 from photoemission on oxides and GaN: 7% off on average (our mark is 10%), and 3 are too large in size; the changes between them are 71% off (mark 50%), and 24 of 27 go the right way. This missed our marks. A search with twice the effort, from another seed, found a lower form, by over 0.02 J/m², in 3 of 34 films with an ending or moved ions that keep their phase. The largest gain was 0.09 J/m², or 8% of their mean surface energy. The records give the forms so found, but a film with no such start may have missed as much. With hydrogen on the faces, the levels depend on which of several nearly tied arrangements is lowest. In 33 of our first 94 watered films with several forms, those within 0.1 eV of each other differed by over 0.5 eV in the vacuum's step, and by up to 1.9 eV, or 30% of an ionisation energy. One-shot gaps are wider than self-consistent ones by 10% in TiO2, 32% in CeO2, and within 5% of them in our other compounds that had both."], "members": [{"member": "HfO2", "note": "A film that we count as having left this phase is 0.17 J/m² lower in r²SCAN+rVV10. Its faces have over 11 μC/cm² of uncancelled charge. Any faces with which it leaves its phase are passed over, so its faces needn't be those that it has at other thicknesses. The bare film that its change counts from is only metastable, 0.27 J/m² over one that has left the phase, in r²SCAN+rVV10.", "r²SCAN+rVV10": 3.25, "one-shot HSE06": 4.47}, {"member": "ZrO2", "note": "A film that we count as having left this phase is 0.25 J/m² lower in r²SCAN+rVV10. Its faces have over 11 μC/cm² of uncancelled charge. Any faces with which it leaves its phase are passed over, so its faces needn't be those that it has at other thicknesses. The bare film that its change counts from is only metastable, 0.24 J/m² over one that has left the phase, in r²SCAN+rVV10.", "r²SCAN+rVV10": 2.99, "one-shot HSE06": 4.2}, {"member": "Hf0.5Zr0.5O2", "note": "A film that we count as having left this phase is 0.13 J/m² lower in r²SCAN+rVV10. Its faces have over 11 μC/cm² of uncancelled charge. Any faces with which it leaves its phase are passed over, so its faces needn't be those that it has at other thicknesses. The bare film that its change counts from is only metastable, 0.21 J/m² over one that has left the phase, in r²SCAN+rVV10.", "r²SCAN+rVV10": 3.24, "one-shot HSE06": 4.47}], "agreement": {"margin": 0.05, "one-shot HSE06 against r²SCAN+rVV10": {"on_each_member's_sign": {"agree": 3, "disagree": 0}, "on_each_pair's_order": {"agree": 2, "disagree": 0, "too_close_to_tell": 1}, "mean_difference": 1.22, "mean_absolute_difference_as_percent_of_the_mean_size": 38.6, "mean_absolute_difference_in_changes_between_members_as_percent_of_their_mean_size": 7.7}}}, {"quantity": "the energy of the change from the bare film, against free HCl at 0 K, in eV for each (HCl taken up)", "methods_and_checks": ["Single points, in VASP unless another code is named, on r²SCAN+rVV10 structures that the learned potential PET-MAD searched, at 0 K with static nuclei. One-shot HSE06 is HSE06's energy and levels on r²SCAN+rVV10's orbitals, without self-consistency. It hasn't been checked against measurements. A search with twice the effort, from another seed, found a lower form, by over 0.02 J/m², in 3 of 34 films with an ending or moved ions that keep their phase. The largest gain was 0.09 J/m², or 8% of their mean surface energy. The records give the forms so found, but a film with no such start may have missed as much."], "members": [{"member": "HfO2", "note": "A film that we count as having left this phase is 0.17 J/m² lower in r²SCAN+rVV10. Its faces have over 11 μC/cm² of uncancelled charge. Any faces with which it leaves its phase are passed over, so its faces needn't be those that it has at other thicknesses. The bare film that its change counts from is only metastable, 0.27 J/m² over one that has left the phase, in r²SCAN+rVV10.", "r²SCAN+rVV10": -2.942, "r²SCAN": -2.792, "PBEsol": -2.625, "LDA": -2.906, "one-shot HSE06": -2.705}, {"member": "ZrO2", "note": "A film that we count as having left this phase is 0.25 J/m² lower in r²SCAN+rVV10. Its faces have over 11 μC/cm² of uncancelled charge. Any faces with which it leaves its phase are passed over, so its faces needn't be those that it has at other thicknesses. The bare film that its change counts from is only metastable, 0.24 J/m² over one that has left the phase, in r²SCAN+rVV10.", "r²SCAN+rVV10": -2.587, "r²SCAN": -2.454, "PBEsol": -2.321, "LDA": -2.625, "one-shot HSE06": -2.419}, {"member": "Hf0.5Zr0.5O2", "note": "A film that we count as having left this phase is 0.13 J/m² lower in r²SCAN+rVV10. Its faces have over 11 μC/cm² of uncancelled charge. Any faces with which it leaves its phase are passed over, so its faces needn't be those that it has at other thicknesses. The bare film that its change counts from is only metastable, 0.21 J/m² over one that has left the phase, in r²SCAN+rVV10.", "r²SCAN+rVV10": -2.837, "r²SCAN": -2.69, "PBEsol": -2.53, "LDA": -2.804, "one-shot HSE06": -2.616}], "agreement": {"margin": 0.03, "all methods": {"on_each_member's_sign": {"agree": 3, "disagree": 0}, "on_each_pair's_order": {"agree": 3, "disagree": 0}}, "r²SCAN against r²SCAN+rVV10": {"on_each_member's_sign": {"agree": 3, "disagree": 0}, "on_each_pair's_order": {"agree": 3, "disagree": 0}, "mean_difference": 0.143, "mean_absolute_difference_as_percent_of_the_mean_size": 5.1, "mean_absolute_difference_in_changes_between_members_as_percent_of_their_mean_size": 4.8}, "PBEsol against r²SCAN+rVV10": {"on_each_member's_sign": {"agree": 3, "disagree": 0}, "on_each_pair's_order": {"agree": 3, "disagree": 0}, "mean_difference": 0.297, "mean_absolute_difference_as_percent_of_the_mean_size": 10.6, "mean_absolute_difference_in_changes_between_members_as_percent_of_their_mean_size": 14.4}, "LDA against r²SCAN+rVV10": {"on_each_member's_sign": {"agree": 3, "disagree": 0}, "on_each_pair's_order": {"agree": 3, "disagree": 0}, "mean_difference": 0.0103, "mean_absolute_difference_as_percent_of_the_mean_size": 1.3, "mean_absolute_difference_in_changes_between_members_as_percent_of_their_mean_size": 20.8}, "one-shot HSE06 against r²SCAN+rVV10": {"on_each_member's_sign": {"agree": 3, "disagree": 0}, "on_each_pair's_order": {"agree": 3, "disagree": 0}, "mean_difference": 0.209, "mean_absolute_difference_as_percent_of_the_mean_size": 7.5, "mean_absolute_difference_in_changes_between_members_as_percent_of_their_mean_size": 19.4}}}, {"quantity": "the vacuum's level beside the polarisation's negative face, over that beside its positive one, in eV", "methods_and_checks": ["Single points, in VASP unless another code is named, on r²SCAN+rVV10 structures that the learned potential PET-MAD searched, at 0 K with static nuclei. One-shot HSE06 is HSE06's energy and levels on r²SCAN+rVV10's orbitals, without self-consistency. It hasn't been checked against measurements. A search with twice the effort, from another seed, found a lower form, by over 0.02 J/m², in 3 of 34 films with an ending or moved ions that keep their phase. The largest gain was 0.09 J/m², or 8% of their mean surface energy. The records give the forms so found, but a film with no such start may have missed as much. With hydrogen on the faces, the levels depend on which of several nearly tied arrangements is lowest. In 33 of our first 94 watered films with several forms, those within 0.1 eV of each other differed by over 0.5 eV in the vacuum's step, and by up to 1.9 eV, or 30% of an ionisation energy."], "members": [{"member": "HfO2", "note": "A film that we count as having left this phase is 0.17 J/m² lower in r²SCAN+rVV10. Its faces have over 11 μC/cm² of uncancelled charge. Any faces with which it leaves its phase are passed over, so its faces needn't be those that it has at other thicknesses. The bare film that its change counts from is only metastable, 0.27 J/m² over one that has left the phase, in r²SCAN+rVV10.", "r²SCAN+rVV10": 2.31, "r²SCAN": 2.31, "PBEsol": 2.08, "LDA": 2.05}, {"member": "ZrO2", "note": "A film that we count as having left this phase is 0.25 J/m² lower in r²SCAN+rVV10. Its faces have over 11 μC/cm² of uncancelled charge. Any faces with which it leaves its phase are passed over, so its faces needn't be those that it has at other thicknesses. The bare film that its change counts from is only metastable, 0.24 J/m² over one that has left the phase, in r²SCAN+rVV10.", "r²SCAN+rVV10": 1.55, "r²SCAN": 1.56, "PBEsol": 1.4, "LDA": 1.4}, {"member": "Hf0.5Zr0.5O2", "note": "A film that we count as having left this phase is 0.13 J/m² lower in r²SCAN+rVV10. Its faces have over 11 μC/cm² of uncancelled charge. Any faces with which it leaves its phase are passed over, so its faces needn't be those that it has at other thicknesses. The bare film that its change counts from is only metastable, 0.21 J/m² over one that has left the phase, in r²SCAN+rVV10.", "r²SCAN+rVV10": 1.93, "r²SCAN": 1.94, "PBEsol": 1.75, "LDA": 1.74}], "agreement": {"margin": 0.05, "all methods": {"on_each_member's_sign": {"agree": 3, "disagree": 0}, "on_each_pair's_order": {"agree": 3, "disagree": 0}}, "r²SCAN against r²SCAN+rVV10": {"on_each_member's_sign": {"agree": 3, "disagree": 0}, "on_each_pair's_order": {"agree": 3, "disagree": 0}, "mean_difference": 0.00667, "mean_absolute_difference_as_percent_of_the_mean_size": 0.3, "mean_absolute_difference_in_changes_between_members_as_percent_of_their_mean_size": 1.3}, "PBEsol against r²SCAN+rVV10": {"on_each_member's_sign": {"agree": 3, "disagree": 0}, "on_each_pair's_order": {"agree": 3, "disagree": 0}, "mean_difference": -0.187, "mean_absolute_difference_as_percent_of_the_mean_size": 9.7, "mean_absolute_difference_in_changes_between_members_as_percent_of_their_mean_size": 10.5}, "LDA against r²SCAN+rVV10": {"on_each_member's_sign": {"agree": 3, "disagree": 0}, "on_each_pair's_order": {"agree": 3, "disagree": 0}, "mean_difference": -0.2, "mean_absolute_difference_as_percent_of_the_mean_size": 10.4, "mean_absolute_difference_in_changes_between_members_as_percent_of_their_mean_size": 14.5}}}, {"quantity": "the polar shift in the film's middle, as a percentage of the crystal's", "methods_and_checks": ["Single points, in VASP unless another code is named, on r²SCAN+rVV10 structures that the learned potential PET-MAD searched, at 0 K with static nuclei. One-shot HSE06 is HSE06's energy and levels on r²SCAN+rVV10's orbitals, without self-consistency. It hasn't been checked against measurements. A search with twice the effort, from another seed, found a lower form, by over 0.02 J/m², in 3 of 34 films with an ending or moved ions that keep their phase. The largest gain was 0.09 J/m², or 8% of their mean surface energy. The records give the forms so found, but a film with no such start may have missed as much. With hydrogen on the faces, the levels depend on which of several nearly tied arrangements is lowest. In 33 of our first 94 watered films with several forms, those within 0.1 eV of each other differed by over 0.5 eV in the vacuum's step, and by up to 1.9 eV, or 30% of an ionisation energy."], "members": [{"member": "HfO2", "note": "A film that we count as having left this phase is 0.17 J/m² lower in r²SCAN+rVV10. Its faces have over 11 μC/cm² of uncancelled charge. Any faces with which it leaves its phase are passed over, so its faces needn't be those that it has at other thicknesses. The bare film that its change counts from is only metastable, 0.27 J/m² over one that has left the phase, in r²SCAN+rVV10.", "r²SCAN+rVV10": 51.0}, {"member": "ZrO2", "note": "A film that we count as having left this phase is 0.25 J/m² lower in r²SCAN+rVV10. Its faces have over 11 μC/cm² of uncancelled charge. Any faces with which it leaves its phase are passed over, so its faces needn't be those that it has at other thicknesses. The bare film that its change counts from is only metastable, 0.24 J/m² over one that has left the phase, in r²SCAN+rVV10.", "r²SCAN+rVV10": 48.0}, {"member": "Hf0.5Zr0.5O2", "note": "A film that we count as having left this phase is 0.13 J/m² lower in r²SCAN+rVV10. Its faces have over 11 μC/cm² of uncancelled charge. Any faces with which it leaves its phase are passed over, so its faces needn't be those that it has at other thicknesses. The bare film that its change counts from is only metastable, 0.21 J/m² over one that has left the phase, in r²SCAN+rVV10.", "r²SCAN+rVV10": 51.0}]}]}